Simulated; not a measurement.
{"formula": "Rb2PbNpS4", "space_group": "P2/m", "property": "magnetic ground state among collinear orders", "method": {"name": "r²SCAN+rVV10", "program": "dft", "known_error": "On compounds of Ce, Yb and the actinides in our tests, it told rightly whether a magnet has a net moment or is an antiferromagnet in 29 of 41, and gave moments to 30 of 43 that have no magnetic order."}, "notes": ["The moments are spins alone, and a site's is that within a sphere whose radius is about 0.4 of its atom's shortest bond.", "A label such as S1 counts that element's sites, in the structure's order.", "The values with spin–orbit coupling rest on a further run, with no atom moved and the spins started along c. All the others leave it out. A small change in an actinide's spin doesn't show that the coupling matters little.", "A partly filled 5f shell has several states in r²SCAN, and a calculation can end in one that is up to 0.1 eV per atom above the lowest, with another gap and another ranking of the magnetic orders.", "The moments on neptunium are the spins alone, without the orbital moment, which opposes the spin and is usually as large or larger. The real moments on neptunium, and their order, may be quite different, or they may vanish.", "r²SCAN puts the filled 5f levels of neptunium too high and the empty ones too low, so the real gap may be much wider than r²SCAN's."], "caution": "Some of these results are doubtful; see the notes after them.", "values": {"magnetic_order": "antiferromagnetic", "kind_of_order_is_decided_in_this_method": true, "net_moment_μB_per_formula_unit": 0.0, "site_moments_μB": {"Np": [2.96, -2.96], "S1": [0.05, -0.05], "S2": [0.05, -0.05]}, "with_spin_orbit": {"sizes_of_spin_moments_μB": {"Np": 2.8}}, "without_it_on_the_same_k_points": {"sizes_of_spin_moments_μB": {"Np": 2.96}}, "list_of_orders": [{"order": "the ground state's order (spins opposed in none of the Np–Np pairs at 4.16 Å, all at 7.34 Å and all at 7.89 Å)", "energy_meV_per_magnetic_atom": -0.7}, {"order": "spins opposed in none of the Np–Np pairs at 4.16 Å, all at 7.34 Å and none at 7.89 Å", "energy_meV_per_magnetic_atom": -0.3}, {"order": "parallel spins", "energy_meV_per_magnetic_atom": 0}, {"order": "spins opposed in none of the Np–Np pairs at 4.16 Å, none at 7.34 Å and all at 7.89 Å", "energy_meV_per_magnetic_atom": 0.4}, {"order": "spins opposed in all of the Np–Np pairs at 4.16 Å, all at 7.34 Å and all at 7.89 Å", "energy_meV_per_magnetic_atom": 7.6}]}, "structure": {"cell": {"a": 7.336, "b": 4.165, "c": 7.888, "beta": 107.23}, "sites": [["Rb", "1a", 0, 0, 0], ["Rb", "1e", 0.5, 0.5, 0], ["Pb", "1f", 0, 0.5, 0.5], ["Np", "1g", 0.5, 0, 0.5], ["S", "2m", 0.2625, 0, 0.6989], ["S", "2n", 0.2879, 0.5, 0.3055]], "relaxed_in": "r²SCAN+rVV10", "starting_structure": "a calculated one from the Alexandria database"}, "ground_state": {"method": "r²SCAN+rVV10", "program": "dft", "energy_above_hull_meV_per_atom": 0}, "notes_on_the_results": {"notes": ["By their coarse meshes of k-points, the list's energies can be several meV off.", "Spins are parallel out to 4.16 Å, and opposed in all of the Np–Np pairs at 7.34 Å and in all at 7.89 Å. The spins form alternating (1 0 −1) layers, 6.1 Å apart.", "This is the lowest state found from ten collinear starts. The list's distances and energies, per Np, are from rougher runs with fewer k-points, on the structure relaxed from parallel spins. With the full k-points, and relaxed only where that promised a gain, this state lies 0.7 meV per Np below parallel spins. Relaxing this order promised next to no gain, so its structure is the one to which the parallel start relaxed. The list leaves out further states, from +3.0 up."]}}